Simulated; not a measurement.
{"formula": "Cs3CdBr6", "space_group": "Cmc2_1", "property": "plasma frequency and Fermi velocity", "method": {"name": "r²SCAN+rVV10", "program": "The DFT code and BoltzTraP2 26.3.1", "known_error": "In our tests on 28 metals, its plasma frequencies missed the measured ones by 13% in the median and were mostly too high, most of all in the magnets Fe and FeSn, at 1.7 and 2.6 times the measured."}, "notes": ["BoltzTraP2 interpolated the bands from 125 irreducible k-points. The sums over the Fermi surface are at 300 K, without spin–orbit coupling. The plasma frequency is Drude's, unscreened. All electrons are taken to have one mean free path λ, which isn't calculated. Correlations that make electrons heavier are left out."], "caution": "Some of these results are doubtful; see the notes after them.", "structure": {"cell": {"a": 15.472, "b": 19.42, "c": 5.812}, "sites": [["Cs", "4a", 0, 0.1172, 0], ["Cs", "8b", 0.1801, 0.3863, 0.0408], ["Cd", "4a", 0, 0.2947, 0.5912], ["Br", "4a", 0, 0.2888, 0.1248], ["Br", "4a", 0, 0.4287, 0.6201], ["Br", "8b", 0.1472, 0.2314, 0.6409], ["Br", "8b", 0.1584, 0.0017, 0.2714]], "relaxed_in": "r²SCAN+rVV10", "starting_structure": "a calculated one from the Alexandria database"}, "values": {"plasma_frequency_eV": 2.03, "rms_fermi_velocity_1e5_m_per_s": 12.2, "resistivity_times_mean_free_path_1e-16_ohm_m2": 145, "lowest_plasma_frequency_eV": 0.01, "highest_plasma_frequency_eV": 3.52, "resistivity_times_mean_free_path_along_best_axis_1e-16_ohm_m2": 48.5, "resistivity_times_mean_free_path_along_worst_axis_1e-16_ohm_m2": null}, "ground_state": {"method": "r²SCAN+rVV10", "program": "dft", "energy_above_hull_meV_per_atom": 95, "magnetic_order": "none"}, "notes_on_the_results": {"notes": ["The plasma frequency is 3.52 eV along c, 0.01 along b and 0.01 along a, with a root mean square of 2.03. On their own k-mesh, these sums have 0.046 states per eV and atom at the Fermi level.", "The resistivity times λ is 48.5 × 10⁻¹⁶ Ω m² along c, over 100000 along b and over 100000 along a, with a harmonic mean of 145. A product of over 999 isn't given as a value, since it is only rough, and the k-mesh's noise can make it far too low.", "A plasma frequency under 0.2 eV may be mostly the k-mesh's noise.", "Its free electrons move almost only along one direction. Such a metal often opens a gap by a Peierls distortion, which needs a larger cell or less symmetry than the relaxation allows.", "The remaining notes are on the crystal's structure and ground state.", "In our runs, under 1% of the halogen-rich crystals that began from a measured structure were metals without moments. So the real crystal may distort, split its valences or take moments, and have a gap, though HSE06 seldom opened one in such a metal's own structure."]}, "run_times": {"this_property": ["r²SCAN+rVV10 single point with band energies, 5 runs (20 atoms, 64 k-points): from 23 s (bands at 58 k-points) to 4.4 min (bands at 320 k-points) on 16 vCPUs, summing to 8.0 min.", "BoltzTraP2, band interpolation and Boltzmann transport, 3 runs (20 atoms, 2 bands): from 2 s (24 irreducible k-points) to 3 s (125 irreducible k-points) on 4 vCPUs (AMD EPYC), summing to 7 s.", "Together these used 2.1 vCPU-hours."]}}